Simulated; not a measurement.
{"step": "Si2H6* → 2 SiH3*", "covered_by": "Pt*, 28 in the cell, or 17.7 a nm²", "face": "PtSi(011)", "about": "Part of a network of reactions for the thermal atomic layer deposition of PtSi on itself. The slab was cut from the crystal at rev-vdW-DF2's lattice (a = 5.657, b = 3.626, c = 5.967 Å), and is 8.2 Å thick, with its lowest 50% of atoms held and Si outermost. In rev-vdW-DF2 it had the lowest surface energy of 37 endings of 9 low-index faces that aren't polar, each in its smallest cell, at chemical potentials midway between those of the film's equilibria with its two neighbouring solids. In rev-vdW-DF2's tests of this slab with Cl, CO and an adatom, a finer k-mesh than the energies' moved an energy of adsorption by up to 0.02 eV (1.4%), and more held layers by 0.11 eV (9.7%), where the percentages are of those energies' mean size.", "method": "Plane-wave PAW DFT in our DFT code. rev-vdW-DF2 made the structures and vibrations, from starts that learned potentials proposed, and r²SCAN+rVV10, optB88-vdW and RPBE are single points on those structures. optB88-vdW is close kin to rev-vdW-DF2, so their agreement shows little. RPBE has no dispersion, so it binds large fragments too weakly, to the slab and to each other. A star marks what is adsorbed. Energies are electronic, with no zero-point energy unless they say so. PET-MAD ran with D3 dispersion. The slab is Pt48Si48, with its lowest 48 atoms held, in a cell of 1.58 nm² by 27.5 Å, with a dipole correction. Its k-mesh is 2×2 shifted for structures and 2×2 shifted for energies, which are extrapolated from a Gaussian smearing of 0.2 eV. Each energy had a search for lower electronic states. rev-vdW-DF2's also tested for a magnet, and the other methods have spin only where it found one. In a bond or a structure the slab's atoms are marked (s) and the layer's (l), and z is from the slab's highest atom under the layer alone. Atoms count as bonded within 1.22 times the sum of their covalent radii plus 0.1 Å, and hollows of different stacking aren't told apart. Wavenumbers are with the slab held still, so by the reduced mass the stretch of a bond to one of its atoms is too low, by up to about half where that atom is much the lighter. The layer is held still too, so the stretch of a heavy atom's bond to one of its light atoms can be several times too low. The layer serves as the surface. Its atoms stay near their places in the lowest arrangement found in which all touch the slab, and none of the slab's moves by over about 1.8 Å. Each energy is taken against that layer alone. Whatever the equation names is added to the whole layer. Whether such a layer would form, or last at a process's temperature, isn't tested here. Each reactant and product is at its lowest found, in a cell of its own with the whole layer. But Si2H6* was sought by landing the free molecule, so a lower form may lie behind a barrier. A path may pass through such a form, and the values still count from the given one.", "the_layer_alone_in_rev-vdW-DF2": {"copies_by_their_bonds": {"Pt to 1 Si": 14, "Pt to 1 Pt and 2 Si": 4, "Pt to 2 Pt and 1 Si": 4, "Pt to 1 Pt and 1 Si": 4, "Pt to 3 Pt and 2 Si": 2}, "contacts_of_bonding_length_between_copies": {"Pt–Pt": 84}, "it_rebuilds_the_face": "It moves atoms of the slab by up to about 1.1 Å."}, "search": "The learned potential PET-MAD began 18 scans and 40 guesses with the bonds half made, and refined the lowest. DFT tried 2 of its lowest paths, and a lower one may exist. Moves between sites are taken to be faster than the step.", "known_errors": ["Against 15 barriers of small molecules on Ru, Rh, Ir and NiAl, derived from measurements (three are those of functionals that match molecular beams, one of them RPBE), the mean absolute error was 0.41 eV (46% of the mean size) in rev-vdW-DF2, 0.50 (55%) in r²SCAN+rVV10, 0.35 (39%) in optB88-vdW and 0.16 (18%) in RPBE. On average rev-vdW-DF2 put the 7 from the gas 0.56 eV (77%) too low, the 5 splittings on the surface 0.29 eV (31%) too low and the 3 recombinations 0.28 eV (22%) too high. In rev-vdW-DF2, 29 differences between them of over 0.2 eV (0.87 on average) were 58% off, and 86% had the right sign. So rev-vdW-DF2 missed our pass mark (0.2 eV and 25%, with differences under 50% off and 85% right in sign). RPBE met it. Trends between faces are barely tested. No measured case had a halogen, a precursor or a large ligand, or was on Mo or a silicide.", "That check is of clean faces. Among spectators only two values were checked, water's binding among O on Ru and CO's barrier to burning among O on Rh (with 0.44 of a layer, against the measured 0.5), and the mean absolute error was 0.18 eV (20% of the mean size) in rev-vdW-DF2, 0.33 (37%) in r²SCAN+rVV10, 0.18 (21%) in optB88-vdW and 0.27 (30%) in RPBE. These are too few for a pass.", "A lower arrangement may exist. A fragment that is no step's reactant has seldom had such a start.", "Of 161 random states and tops on covered faces, a search twice as long from another seed found one lower by over 0.1 eV for 29 (18%), by 1.12 eV at most, and only a higher one for 25. It found one for 1 of the 2 that had none.", "In 14 random cases with no spin in the narrower cells, VASP's r²SCAN+rVV10 gave the saddles' heights over their two ends within 0.008 eV of this program's on average (1.0% of their mean size), and 0.04 eV at worst."], "outcome": "On the lowest proposed path DFT couldn't converge this step's saddle, so the barrier is only an estimate, which may be too high or too low. The top is no stationary point: DFT relaxed it with its reacting coordinates held where PET-MAD's path was highest, and with springs on any other bond within the adsorbate that was about to part. Its distances from the slab were held too, as a first relaxation slid away from that point or was otherwise unsound. ", "top_above_the_free_molecule_eV": {"clean": {"rev-vdW-DF2": 0.2, "r²SCAN+rVV10": 0.11, "optB88-vdW": 0.2, "RPBE": 0.95}}, "top_above_the_products_eV": {"clean": {"rev-vdW-DF2": 2.11, "r²SCAN+rVV10": 2.33, "optB88-vdW": 2.14, "RPBE": 2.26}}, "in_rev-vdW-DF2": {"apart": {"SiH3*": "Si to 2 Pt; H to 1 Pt (×2)"}, "at_the_top": {"bonds_to_the_slab_Å": {"H6–Pt(l)": [1.79]}, "own_bonds_Å": {"Si1–H2": 1.5, "Si1–H3": 1.5, "Si1–H4": 1.5, "Si1–Si5": 2.34, "Si5–H6": 1.59, "Si5–H7": 1.5, "Si5–H8": 1.49}, "bader_charge_e": 0.17, "bader_charges_e": {"Si1": 2.02, "H2": -0.63, "H3": -0.63, "H4": -0.62, "Si5": 1.74, "H6": -0.47, "H7": -0.62, "H8": -0.62}, "work_function_eV": {"the_layer_alone": 5.58, "with_it": 5.2}, "wavenumbers_cm-1": "32i 10 42 58 99 158 279 359 420 426 511 589 700 820 865 876 895 1080 1541 2055 2104 2115 2122 2143", "structure_Å": "Si1 0.00 0.00 4.53; H2 -1.42 0.10 4.09; H3 0.02 -0.18 6.02; H4 0.65 -1.20 3.90; Si5 1.13 2.00 4.10; H6 2.16 1.94 2.89; H7 2.13 2.31 5.18; H8 0.20 3.16 3.96; Pt(l) 1.82 2.22 1.15"}}, "notes": ["Si2H6* has no energy on this layer, as no state was found in which both stay whole.", "The two faces' tops are bound in unlike ways, so their difference includes a change of path."], "doubts": ["Some of these results are doubtful; see the notes after them."], "notes_on_the_results": {"doubts": ["SiH3* is 0.52 eV higher in rev-vdW-DF2 in the lowest pose found with no bond past the usual limit."]}, "run_times": ["a search for a fragment's layers with the learned potential PET-MAD (128 atoms): 9,086 s on 16 vCPUs (AMD EPYC).", "anneals by molecular dynamics, and relaxations with a learned potential, and not DFT (124 atoms): 121 s on one shared H100.", "relaxations with a learned potential, and not DFT (124 atoms): 1 s on one shared H100.", "rev-vdW-DF2 relaxation of a slab in our DFT code, 4 runs (124 atoms): 258 to 484 s each on 16 vCPUs (AMD EPYC).", "rev-vdW-DF2 single point on a slab in our DFT code, with a search for lower electronic states, 4 runs (124 to 132 atoms): 82 to 1,051 s each on 16 vCPUs (AMD EPYC, Intel Xeon).", "a search for a fragment's poses with the learned potential PET-MAD (132 atoms): 1,121 s on 16 vCPUs (Intel Xeon).", "a search for a step's saddles with the learned potential PET-MAD (132 atoms): 4,342 s on 16 vCPUs (Intel Xeon).", "rev-vdW-DF2 search for a saddle and its ends in our DFT code, with the learned potential PET-MAD choosing the steps (132 atoms): 5,885 s on 16 vCPUs (AMD EPYC).", "r²SCAN+rVV10 single point on a slab in our DFT code, with a search for lower electronic states, 2 runs (124 to 132 atoms): 641 to 768 s each on 16 vCPUs (Intel Xeon).", "optB88-vdW single point on a slab in our DFT code, with a search for lower electronic states, 2 runs (124 to 132 atoms): 95 to 150 s each on 16 vCPUs (Intel Xeon).", "RPBE single point on a slab in our DFT code, with a search for lower electronic states, 2 runs (124 to 132 atoms): 55 to 66 s each on 16 vCPUs (AMD EPYC, Intel Xeon).", "rev-vdW-DF2 relaxation of a held top in our DFT code, with the learned potential PET-MAD choosing the steps (132 atoms): 154 s on 16 vCPUs (AMD EPYC).", "rev-vdW-DF2 force constants of an adsorbate by finite differences in our DFT code, 2 runs (132 atoms): 1,209 to 2,273 s each on 16 vCPUs (Intel Xeon)."]}